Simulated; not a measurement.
{"formula": "BaMg(CO3)2", "space_group": "R-3c", "property": "Seebeck coefficient against doping and temperature", "of": {"carriers": "holes"}, "method": {"name": "Boltzmann equation at a constant relaxation time, on HSE06's bands with spin–orbit coupling, as our own script fitted them to its levels and r²SCAN's", "program": "The DFT code and BoltzTraP2 26.3.1", "known_error": "In our only tests with gaps over 1 eV in r²SCAN, on three oxides and TiCoSb, whose gaps reach 2.2 eV, it fell short of all 14 measured coefficients, typically by a third. Our checks add no k-points between the lines that a note describes, so a value can occasionally be off by several times what they show, above all where many bands cross near an edge, as in a supercell."}, "notes": ["Each mass is that of one parabolic band with as many holes and the same conductivity or Seebeck coefficient.", "The values without an axis are for grains of all orientations side by side.", "While one sign of carrier conducts, the coefficient depends on how the relaxation time changes with energy, and not on its length. The second set of values has scattering in proportion to the density of states, which in doped crystals missed measurements by more, nearly always falling short, and sometimes had the wrong sign.", "Doping only moves the Fermi level in the static crystal's bands, which is crude at 10²¹ per cm³. Phonon drag and polarons are left out, and whether the crystal can be so doped or so heated isn't calculated.", "The remaining notes are on the crystal's structure and ground state.", "The gap in r²SCAN is typically 20 to 30% too narrow, by our tests."], "caution": "Some of these results are doubtful; see the notes after them.", "values": {"net_doping_per_cm3": [1e+18, 1e+19, 1e+20, 1e+21], "seebeck_coefficient_microvolt_per_K": {"300 K": [623, 426, 234, 81], "600 K": [716, 518, 322, 143], "900 K": [769, 571, 374, 186]}, "seebeck_coefficient_with_scattering_by_density_of_states_microvolt_per_K": {"300 K": [574, 376, 187, 46], "600 K": [660, 462, 266, 89], "900 K": [708, 510, 313, 125]}, "seebeck_coefficient_by_axis_microvolt_per_K": {"a": {"300 K": [625, 428, 236, 83], "600 K": [719, 521, 325, 147], "900 K": [773, 575, 378, 190]}, "c": {"300 K": [612, 414, 222, 64], "600 K": [691, 493, 296, 111], "900 K": [735, 536, 338, 147]}}, "conductivity_over_relaxation_time_1e18_per_ohm_m_s": {"300 K": [0.011, 0.11, 1.1, 9.8], "600 K": [0.0099, 0.099, 0.98, 9.0], "900 K": [0.0086, 0.086, 0.86, 7.9]}, "conductivity_over_relaxation_time_by_axis_1e18_per_ohm_m_s": {"a": {"300 K": [0.014, 0.14, 1.4, 13], "600 K": [0.013, 0.13, 1.3, 12], "900 K": [0.012, 0.12, 1.2, 11]}, "c": {"300 K": [0.0044, 0.044, 0.43, 3.4], "600 K": [0.0035, 0.035, 0.34, 2.8], "900 K": [0.0027, 0.027, 0.26, 2.2]}}, "fermi_level_below_the_valence_band_top_eV": {"300 K": [-0.12, -0.06, 0.0, 0.12], "600 K": [-0.3, -0.18, -0.06, 0.1], "900 K": [-0.51, -0.33, -0.15, 0.06]}, "conductivity_mass_in_electron_masses": {"300 K": [2.6, 2.6, 2.6, 2.9], "600 K": [2.9, 2.9, 2.9, 3.1], "900 K": [3.3, 3.3, 3.3, 3.6]}, "seebeck_mass_in_electron_masses": {"300 K": [2.7, 2.7, 2.8, 2.8], "600 K": [2.8, 2.8, 2.8, 2.9], "900 K": [2.8, 2.8, 2.8, 2.8]}, "highest_power_factor_over_relaxation_time_1e10_W_per_m_K2_s": {"300 K": 7.3, "600 K": 18, "900 K": 27}, "doping_at_that_power_factor_per_cm3": {"300 K": 4e+20, "600 K": 9e+20, "900 K": 1e+21}, "seebeck_coefficient_at_that_power_factor_microvolt_per_K": {"300 K": 131, "600 K": 148, "900 K": 186}, "gap_of_these_bands_eV": 6.28}, "structure": {"cell": {"a": 5.025, "c": 33.489}, "sites": [["Ba", "6a", 0, 0, 0.25], ["Mg", "6b", 0, 0, 0], ["C", "12c", 0, 0, 0.1306], ["O", "36f", 0.0418, 0.4821, 0.2962]], "relaxed_in": "r²SCAN", "starting_structure": "a calculated one from the Materials Project"}, "ground_state": {"method": "r²SCAN", "program": "dft", "energy_above_hull_meV_per_atom": 1, "magnetic_order": "none"}, "notes_on_the_results": {"notes": ["The bands are r²SCAN's, corrected by a fit to HSE06's own levels at 36 k-points. Near the edges the fit misses a point that is left out of it by about 1 meV, on average.", "The bands have a gap of 6.28 eV, against a gap of 4.99 eV in r²SCAN with spin–orbit coupling.", "Within 0.3 eV of their top, the valence bands have maxima at Γ (one valley).", "The sums count the calculated bands' states within 1.2 eV of the band edges, with BoltzTraP2's limit on the Fermi function's argument (fd._FD_XMAX) set to 60. For the second set, our script finds the mean squared velocity at each energy in bins of 0.005 meV, on up to eight randomly shifted k-meshes.", "BoltzTraP2 interpolated the bands from 370 k-points that symmetry leaves distinct, and misses further points near the edges by about 1 meV. The crystal's lattice planes lie up to 11.2 Å apart, so each k-point near a band edge was put on a line of 12 across the zone, at right angles to those planes. As a check, the sums were repeated with lines of half as many, and with a Fourier series that is smoother from one line to the next, each time with other random shifts. That changes the given tables of Seebeck coefficients and conductivities by 3% or less, with a coefficient's size taken as at least 86 μV/K and at most 500.", "The highest power factor is sought among the dopings of 10¹⁷ to 10²¹ per cm³ that give the coefficient the carriers' own sign, and leave the Fermi level within 0.5 eV of the gap. At 900 K it is still rising at one of those limits.", "The remaining notes are on the crystal's structure and ground state.", "The crystal's relaxation began in space group C2/c with 20 atoms in the primitive cell, and ended within 0.03 Å of the higher symmetry of space group R-3c."]}, "run_times": {"this_property": ["r²SCAN+SOC single point with band energies, 4 runs (20 atoms, 36 k-points): from 9 s (bands at 6 k-points) to 38 s (bands at 80 k-points) on 16 vCPUs (AMD EPYC), summing to 85 s.", "Gaussian-process model of a hybrid's correction to the bands, 3 runs: 1 s each on 4 vCPUs (Intel Xeon), summing to 3 s.", "HSE06+SOC single point with band energies, 2 runs (20 atoms, 15 k-points, light settings): 97 s (bands at 12 k-points) and 2.5 min (bands at 18 k-points) on 16 vCPUs (AMD EPYC).", "r²SCAN+SOC single point with band energies, 3 runs (20 atoms, 36 k-points): from 42 s to 74 s (both of those: bands at 87 k-points) on 16 vCPUs (Intel Xeon), summing to 3.0 min.", "BoltzTraP2, band interpolation and Boltzmann transport, 3 runs (20 atoms, 11 bands): from 25 s to 30 s (both of those: 370 irreducible k-points) on 4 vCPUs (AMD EPYC), summing to 83 s.", "BoltzTraP2, band interpolation and search for valleys (20 atoms, 11 bands, 114 irreducible k-points): 3 s on 4 vCPUs (AMD EPYC).", "Together these used 2.4 vCPU-hours."]}}